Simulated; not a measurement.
{"series": "Ions by the loss of OH from InMe₃₋ₙ(OH)ₙ, in the gas", "what_changes": "the number of Me ligands that OH replaces, n", "about": "These values are gathered from the members' own records, and the series may have further members that aren't given here. A pair of members is compared in the methods that have both. The methods disagree on it if two put it in opposite orders, each by more than any stated margin, and it's otherwise too close to tell if one is within that margin. Signs are counted likewise. A percentage is null where the mean size is within the margin. Agreement between methods doesn't show that they're right.", "quantities": [{"quantity": "the threshold at 0 K of dissociative attachment, with the electron on what is lost, in eV", "methods_and_checks": ["A threshold is the least energy that an electron has to bring for the parts at rest, with no barrier or resonance calculated, and a negative one means that the step gives out energy. Single points in PySCF, in a triple-zeta basis with diffuse functions (quadruple zeta for CCSD(T)), on ωB97X-D3(BJ) structures, with a shared spin–orbit shift and, unless the value is vertical, zero-point energy. A member may never have been made. Each ion has the lowest form that any start reached. Other isomers weren't searched for, and may lie lower. Thresholds of attachment aren't checked against measurements."], "members": [{"member": "e⁻ + InMe2(OH) → InMe2 + OH⁻", "ωB97M-V": 2.29, "PBE0-D3(BJ)": 2.25, "r²SCAN-D4": 2.24, "B2GP-PLYP-D3(BJ)": 2.23, "CCSD(T)": 2.27}, {"member": "e⁻ + InMe(OH)2 → InMe(OH) + OH⁻", "ωB97M-V": 2.04, "PBE0-D3(BJ)": 2.0, "r²SCAN-D4": 1.95, "B2GP-PLYP-D3(BJ)": 1.97, "CCSD(T)": 2.03}, {"member": "e⁻ + In(OH)3 → In(OH)2 + OH⁻", "ωB97M-V": 1.82, "PBE0-D3(BJ)": 1.76, "r²SCAN-D4": 1.7, "B2GP-PLYP-D3(BJ)": 1.75, "CCSD(T)": 1.83}], "agreement": {"margin": 0.05, "all methods": {"on_each_member's_sign": {"agree": 3, "disagree": 0}, "on_each_pair's_order": {"agree": 3, "disagree": 0}}, "PBE0-D3(BJ) against ωB97M-V": {"on_each_member's_sign": {"agree": 3, "disagree": 0}, "on_each_pair's_order": {"agree": 3, "disagree": 0}, "mean_difference": -0.0467, "mean_absolute_difference_as_percent_of_the_mean_size": 2.3, "mean_absolute_difference_in_changes_between_members_as_percent_of_their_mean_size": 4.3}, "r²SCAN-D4 against ωB97M-V": {"on_each_member's_sign": {"agree": 3, "disagree": 0}, "on_each_pair's_order": {"agree": 3, "disagree": 0}, "mean_difference": -0.0867, "mean_absolute_difference_as_percent_of_the_mean_size": 4.2, "mean_absolute_difference_in_changes_between_members_as_percent_of_their_mean_size": 14.9}, "B2GP-PLYP-D3(BJ) against ωB97M-V": {"on_each_member's_sign": {"agree": 3, "disagree": 0}, "on_each_pair's_order": {"agree": 3, "disagree": 0}, "mean_difference": -0.0667, "mean_absolute_difference_as_percent_of_the_mean_size": 3.3, "mean_absolute_difference_in_changes_between_members_as_percent_of_their_mean_size": 2.1}, "CCSD(T) against ωB97M-V": {"on_each_member's_sign": {"agree": 3, "disagree": 0}, "on_each_pair's_order": {"agree": 3, "disagree": 0}, "mean_difference": -0.00667, "mean_absolute_difference_as_percent_of_the_mean_size": 0.7, "mean_absolute_difference_in_changes_between_members_as_percent_of_their_mean_size": 6.4}}}, {"quantity": "the threshold at 0 K of dissociative ionisation, in eV", "methods_and_checks": ["A threshold is the least energy that an electron has to bring for the parts at rest, with no barrier or resonance calculated, and a negative one means that the step gives out energy. Single points in PySCF, in a triple-zeta basis with diffuse functions (quadruple zeta for CCSD(T)), on ωB97X-D3(BJ) structures, with a shared spin–orbit shift and, unless the value is vertical, zero-point energy. A member may never have been made. Each ion has the lowest form that any start reached. Other isomers weren't searched for, and may lie lower. The check that follows covers only the members that are marked as within it. On 16 measured thresholds of dissociative ionisation (of halomethanes, three hydrides and three carbonyls), ωB97M-V is off by a mean of 0.25 eV (2.1%), which passes the limit of 3% that was set beforehand, as do its trends."], "members": [{"member": "e⁻ + InMe2(OH) → InMe2⁺ + OH + 2 e⁻", "ωB97M-V": 9.81, "PBE0-D3(BJ)": 9.64, "r²SCAN-D4": 9.75, "B2GP-PLYP-D3(BJ)": 9.76, "CCSD(T)": 9.9}, {"member": "e⁻ + InMe(OH)2 → InMe(OH)⁺ + OH + 2 e⁻", "ωB97M-V": 10.4, "PBE0-D3(BJ)": 10.24, "r²SCAN-D4": 10.33, "B2GP-PLYP-D3(BJ)": 10.36, "CCSD(T)": 10.5}, {"member": "e⁻ + In(OH)3 → In(OH)2⁺ + OH + 2 e⁻", "ωB97M-V": 11.21, "PBE0-D3(BJ)": 11.06, "r²SCAN-D4": 11.12, "B2GP-PLYP-D3(BJ)": 11.2, "CCSD(T)": 11.32}], "agreement": {"margin": 0.05, "all methods": {"on_each_member's_sign": {"agree": 3, "disagree": 0}, "on_each_pair's_order": {"agree": 3, "disagree": 0}}, "PBE0-D3(BJ) against ωB97M-V": {"on_each_member's_sign": {"agree": 3, "disagree": 0}, "on_each_pair's_order": {"agree": 3, "disagree": 0}, "mean_difference": -0.16, "mean_absolute_difference_as_percent_of_the_mean_size": 1.5, "mean_absolute_difference_in_changes_between_members_as_percent_of_their_mean_size": 1.4}, "r²SCAN-D4 against ωB97M-V": {"on_each_member's_sign": {"agree": 3, "disagree": 0}, "on_each_pair's_order": {"agree": 3, "disagree": 0}, "mean_difference": -0.0733, "mean_absolute_difference_as_percent_of_the_mean_size": 0.7, "mean_absolute_difference_in_changes_between_members_as_percent_of_their_mean_size": 2.1}, "B2GP-PLYP-D3(BJ) against ωB97M-V": {"on_each_member's_sign": {"agree": 3, "disagree": 0}, "on_each_pair's_order": {"agree": 3, "disagree": 0}, "mean_difference": -0.0333, "mean_absolute_difference_as_percent_of_the_mean_size": 0.3, "mean_absolute_difference_in_changes_between_members_as_percent_of_their_mean_size": 2.9}, "CCSD(T) against ωB97M-V": {"on_each_member's_sign": {"agree": 3, "disagree": 0}, "on_each_pair's_order": {"agree": 3, "disagree": 0}, "mean_difference": 0.1, "mean_absolute_difference_as_percent_of_the_mean_size": 1.0, "mean_absolute_difference_in_changes_between_members_as_percent_of_their_mean_size": 1.4}}}, {"quantity": "the threshold at 0 K of dissociative attachment, with the electron on what remains, in eV", "methods_and_checks": ["A threshold is the least energy that an electron has to bring for the parts at rest, with no barrier or resonance calculated, and a negative one means that the step gives out energy. Single points in PySCF, in a triple-zeta basis with diffuse functions (quadruple zeta for CCSD(T)), on ωB97X-D3(BJ) structures, with a shared spin–orbit shift and, unless the value is vertical, zero-point energy. A member may never have been made. Each ion has the lowest form that any start reached. Other isomers weren't searched for, and may lie lower. Thresholds of attachment aren't checked against measurements."], "members": [{"member": "e⁻ + InMe2(OH) → InMe2⁻ + OH", "ωB97M-V": 2.76, "PBE0-D3(BJ)": 2.68, "r²SCAN-D4": 2.68, "B2GP-PLYP-D3(BJ)": 2.74, "CCSD(T)": 2.73}, {"member": "e⁻ + InMe(OH)2 → InMe(OH)⁻ + OH", "ωB97M-V": 2.1, "PBE0-D3(BJ)": 2.03, "r²SCAN-D4": 2.03, "B2GP-PLYP-D3(BJ)": 2.07, "CCSD(T)": 2.1}, {"member": "e⁻ + In(OH)3 → In(OH)2⁻ + OH", "ωB97M-V": 1.12, "PBE0-D3(BJ)": 1.07, "r²SCAN-D4": 1.05, "B2GP-PLYP-D3(BJ)": 1.07, "CCSD(T)": 1.14}], "agreement": {"margin": 0.05, "all methods": {"on_each_member's_sign": {"agree": 3, "disagree": 0}, "on_each_pair's_order": {"agree": 3, "disagree": 0}}, "PBE0-D3(BJ) against ωB97M-V": {"on_each_member's_sign": {"agree": 3, "disagree": 0}, "on_each_pair's_order": {"agree": 3, "disagree": 0}, "mean_difference": -0.0667, "mean_absolute_difference_as_percent_of_the_mean_size": 3.3, "mean_absolute_difference_in_changes_between_members_as_percent_of_their_mean_size": 1.8}, "r²SCAN-D4 against ωB97M-V": {"on_each_member's_sign": {"agree": 3, "disagree": 0}, "on_each_pair's_order": {"agree": 3, "disagree": 0}, "mean_difference": -0.0733, "mean_absolute_difference_as_percent_of_the_mean_size": 3.7, "mean_absolute_difference_in_changes_between_members_as_percent_of_their_mean_size": 0.6}, "B2GP-PLYP-D3(BJ) against ωB97M-V": {"on_each_member's_sign": {"agree": 3, "disagree": 0}, "on_each_pair's_order": {"agree": 3, "disagree": 0}, "mean_difference": -0.0333, "mean_absolute_difference_as_percent_of_the_mean_size": 1.7, "mean_absolute_difference_in_changes_between_members_as_percent_of_their_mean_size": 1.8}, "CCSD(T) against ωB97M-V": {"on_each_member's_sign": {"agree": 3, "disagree": 0}, "on_each_pair's_order": {"agree": 3, "disagree": 0}, "mean_difference": -0.00333, "mean_absolute_difference_as_percent_of_the_mean_size": 0.8, "mean_absolute_difference_in_changes_between_members_as_percent_of_their_mean_size": 3.0}}}]}